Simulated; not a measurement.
{"formula": "GaSiO3", "space_group": "P-31m", "property": "phonon spectrum", "method": {"name": "harmonic phonons by finite displacements in r²SCAN", "program": "Our DFT code for the forces and phonopy 4.13 for the interpolation, with our own scripts for the force constants and sums", "known_error": "In our tests of r²SCAN on insulators without moments, the highest optical frequency at Γ, without any longitudinal shift, was typically 1.3% from the measured one (91 crystals) and the entropy at 298 K 1.2% (62), with nine in ten within about 6 and 4%, but one soft polar mode was 30% too low."}, "notes": ["The force constants are from frozen waves at 8 distinct wavevectors, on a superlattice that is at least 15 Å across.", "The LO–TO splitting is from Born charges and ε∞ found by perturbation theory in our DFT code with r²SCAN.", "The optical frequencies at Γ are without the shift of the longitudinal modes.", "The sums over the modes are given whether or not the crystal survives to each temperature, and leave out anharmonicity and thermal expansion.", "An instability between the calculated wavevectors could be missed, as could a weak one to a uniform strain.", "The Debye temperature is that of a Debye spectrum with the same mean frequency, and can lie far from the usual one, which rests on the sound waves.", "The dispersion's lines are in the reciprocal axes of the conventional cell, and run from Γ up to the wave that doubles the primitive cell. A point with * is interpolated, which is least sure for the lowest branches, and can make a real mode imaginary. At ζ = 0 the longitudinal modes have their shift for that direction.", "The remaining notes are on the crystal's structure and ground state.", "The gap in r²SCAN is typically 20 to 30% too narrow, by our tests."], "values": {"has_imaginary_modes": false, "highest_frequency_cm-1": 943, "optical_frequencies_at_gamma_cm-1": [190, 190, 223, 283, 283, 341, 341, 341, 358, 449, 449, 517, 528, 540, 540, 624, 624, 629, 629, 662, 662, 680, 742, 785, 820, 820, 828], "highest_longitudinal_frequency_at_gamma_cm-1": 942, "frequencies_at_zone_boundary_cm-1": {"A": [56, 56, 150, 182, 182, 235, 289, 289, 335, 338, 338, 359, 452, 452, 516, 540, 540, 547, 626, 626, 629, 629, 665, 665, 681, 742, 817, 817, 825, 943], "L": [118, 174, 177, 187, 193, 202, 241, 320, 323, 352, 391, 412, 452, 466, 477, 499, 514, 554, 568, 603, 652, 673, 683, 694, 720, 745, 790, 836, 841, 852], "M": [146, 153, 177, 186, 194, 201, 244, 310, 320, 357, 388, 412, 453, 471, 473, 495, 537, 551, 568, 574, 657, 667, 689, 698, 715, 736, 821, 826, 839, 879]}, "dispersion_cm-1": {"(ζ, 0, 0)": {"ζ = 0": [0, 0, 0, 190, 190, 223, 283, 301, 341, 341, 341, 358, 449, 456, 517, 528, 540, 540, 624, 629, 629, 661, 662, 680, 742, 785, 820, 820, 828, 888], "ζ = 1/4*": [68, 109, 167, 183, 194, 221, 256, 291, 336, 338, 363, 376, 465, 468, 498, 512, 543, 570, 577, 588, 622, 674, 678, 709, 742, 745, 820, 823, 828, 886], "ζ = 1/2": [146, 153, 177, 186, 194, 201, 244, 310, 320, 357, 388, 412, 453, 471, 473, 495, 537, 551, 568, 574, 657, 667, 689, 698, 715, 736, 821, 826, 839, 879]}, "(ζ, ζ, 0)": {"ζ = 0": [0, 0, 0, 190, 190, 223, 283, 301, 341, 341, 341, 358, 449, 456, 517, 528, 540, 540, 624, 629, 629, 661, 662, 680, 742, 785, 820, 820, 828, 888], "ζ = 1/3*": [156, 156, 176, 189, 189, 230, 230, 295, 300, 319, 436, 436, 447, 447, 511, 511, 511, 518, 583, 625, 629, 629, 682, 682, 741, 741, 803, 842, 842, 874], "ζ = 1/2": [146, 153, 177, 186, 194, 201, 244, 310, 320, 357, 388, 412, 453, 471, 473, 495, 537, 551, 568, 574, 657, 667, 689, 698, 715, 736, 821, 826, 839, 879]}, "(0, 0, ζ)": {"ζ = 0": [0, 0, 0, 190, 190, 280, 283, 283, 341, 341, 341, 358, 449, 449, 517, 535, 540, 540, 624, 624, 629, 629, 662, 662, 680, 742, 820, 820, 828, 942], "ζ = 1/4*": [43, 43, 99, 184, 184, 261, 286, 286, 338, 340, 340, 359, 450, 450, 517, 540, 540, 542, 621, 621, 633, 633, 663, 663, 681, 742, 818, 818, 826, 942], "ζ = 1/2": [56, 56, 150, 182, 182, 235, 289, 289, 335, 338, 338, 359, 452, 452, 516, 540, 540, 547, 626, 626, 629, 629, 665, 665, 681, 742, 817, 817, 825, 943]}}, "density_of_states": {"bin_width_cm-1": 50, "percent_of_modes": [0, 1, 4, 10, 6, 2, 9, 4, 3, 9, 9, 6, 6, 8, 7, 3, 9, 3, 0]}, "mean_frequency_cm-1": 489, "mean_frequency_by_element_cm-1": {"Ga": 229, "Si": 527, "O": 564}, "debye_temperature_of_the_mean_frequency_K": 939, "widest_gap_cm-1": 0, "zero_point_energy_meV_per_atom": 91.0, "vibrational_free_energy_meV_per_atom": {"50 K": 91, "100 K": 90, "200 K": 86, "298 K": 75, "600 K": 13, "1000 K": -121}, "vibrational_entropy_J_per_K_mol_atoms": {"50 K": 0.4, "100 K": 2.2, "200 K": 7.3, "298 K": 12.7, "600 K": 26.2, "1000 K": 37.9}, "isochoric_heat_capacity_J_per_K_mol_atoms": {"50 K": 1.2, "100 K": 4.4, "200 K": 11.0, "298 K": 15.9, "600 K": 21.9, "1000 K": 23.7}, "isochoric_specific_heat_at_298_K_J_per_g_K": 0.545, "mean_on_site_force_constant_N_per_m": {"Ga": 270, "Si": 528, "O": 337}, "rms_displacement_along_one_axis_at_298_K_Å": {"Ga": 0.062, "Si": 0.057, "O": 0.065}, "rms_displacement_along_one_axis_at_0_K_Å": {"Ga": 0.036, "Si": 0.039, "O": 0.048}, "rms_displacement_by_axis_at_298_K_Å": {"Ga": {"c": 0.058, "perpendicular to c": 0.064}, "Si": {"c": 0.067, "perpendicular to c": 0.051}, "O": {"c": 0.074, "perpendicular to c": 0.061}}}, "structure": {"cell": {"a": 4.656, "c": 6.083}, "sites": [["Ga", "2e", 0, 0, 0.3036], ["Si", "2c", "1/3", "2/3", 0], ["O", "6k", 0.3648, 0, 0.16]], "relaxed_in": "r²SCAN", "starting_structure": "a calculated one from the Alexandria database"}, "ground_state": {"method": "r²SCAN", "program": "our DFT code", "energy_above_hull_meV_per_atom": 59, "magnetic_order": "none"}, "repeats": [{"of": "harmonic phonons", "report": ["VASP repeated the harmonic phonons with r²SCAN, on our DFT code's structure, at all its wavevectors. The Born charges and ε∞ are our DFT code's.", "Stability of the harmonic phonons in r²SCAN: no mode is imaginary at the wavevectors that were calculated, and the interpolation finds none between them, though it can miss a weak instability to a uniform strain.", "At Γ the optical modes are at 191 (×2), 222, 283 (×2), 341 (×2), 341, 357, 449 (×2), 517, 532, 540 (×2), 625 (×2), 629 (×2), 663 (×2), 682, 742, 784, 823 (×2) and 830 cm⁻¹. That is without the field of a longitudinal wave, with which the highest is 942 cm⁻¹. No mode elsewhere is higher.", "On the zone's boundary, where a wave doubles the cell, the lowest mode at each point is 56 cm⁻¹ at A, 117 cm⁻¹ at L and 145 cm⁻¹ at M. The softest has 45% of its kinetic energy on Ga, 35% on O and 20% on Si, and moves the atoms mostly perpendicular to c.", "The spectrum has no gap wider than 6 cm⁻¹.", "The mean frequency is 490 cm⁻¹. By element it is 229 for Ga, 526 for Si and 565 for O. At 298 K the root-mean-square displacement along one axis, averaged over all directions, is 0.062 Å for Ga, 0.057 Å for Si and 0.065 Å for O.", "The zero-point energy is 91.1 meV per atom, and the vibrational free energy, with it, is 75 meV per atom at 298 K, 13 at 600 K and −121 at 1000 K. At 298 K the entropy is 12.7 and the heat capacity at constant volume 15.9 J/(K·mol of atoms), which is 64% of 3R. These leave out anharmonicity and thermal expansion.", "For this check both codes moved the atoms by about 0.025 Å, and not the first run's 0.003, so our test by energy that the electrons kept their state is looser. VASP's energy at rest isn't tested, since the codes' energies can't be compared.", "VASP repeated the forces on our DFT code's structure."], "run_times": {"this_calculation": ["Our DFT code, r²SCAN single point, 30 runs: from 11 s (10 atoms, 96 k-points) to 30 s (20 atoms, 48 k-points) on 4 vCPUs (AMD EPYC), summing to 10 min.", "Our DFT code, r²SCAN single point, 30 runs: from 10 s (30 atoms, 32 k-points) to 26 s (60 atoms, 16 k-points) on 16 vCPUs (AMD EPYC), summing to 9.1 min.", "phonopy, phonon spectrum and thermal properties from given force constants (10 atoms): 3 s on 4 vCPUs (AMD EPYC)."]}}], "notes_on_the_results": {"notes": ["The zone's boundary is listed only where a wave doubles the cell. The softest mode there has 45% of its kinetic energy on Ga, 35% on O and 20% on Si, and moves the atoms mostly perpendicular to c.", "The spectrum has no gap wider than 6 cm⁻¹."]}, "run_times": {"this_property": ["Our DFT code, r²SCAN single point, 31 runs: from 6 s (10 atoms, 96 k-points) to 21 s (20 atoms, 48 k-points) on 4 vCPUs (AMD EPYC), summing to 8.1 min.", "Our DFT code, r²SCAN single point, 30 runs: from 12 s (30 atoms, 32 k-points) to 42 s (60 atoms, 16 k-points) on 16 vCPUs (AMD EPYC), summing to 9.8 min.", "Our DFT code, r²SCAN DFPT permittivity and Born charges with their ground state (10 atoms, 81 k-points, further k-points of its own for the field's response): 17 s on 4 vCPUs (Intel Xeon 6975P-C).", "phonopy, phonon spectrum and thermal properties from given force constants (10 atoms): 3 s on 4 vCPUs (Intel Xeon).", "phonopy, phonon density of states from given force constants (10 atoms): 2 s on 4 vCPUs (Intel Xeon).", "phonopy, phonon dispersion from given force constants (10 atoms): 1 s on 4 vCPUs (Intel Xeon).", "Together these used 3.2 vCPU-hours."]}}